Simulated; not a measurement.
{"formula": "Sr2MnCrO6", "space_group": "P4/mmm", "property": "optical response and colour of a metal", "method": {"name": "r²SCAN+U (U = 1.7 eV on Mn and 1 eV on Cr)", "program": "dft", "known_error": "In our tests on 21 metals, its reflectance near 633 nm missed the measured one by 4 percentage points in the median, but by 19 to 28 in copper, TiN and AuAl₂, and in an earlier test by 38 in VN."}, "notes": ["The spectrum is that of independent particles, without local fields or spin–orbit coupling. The free electrons' damping isn't calculated, but taken as 0.1 eV. The transitions between bands are smeared by 0.1 eV, and their lifetimes, which would smooth peaks and dips, are left out.", "A reflectance is a flat surface's at normal incidence, and the colour is that of its mirror reflection in daylight. They and ε are means over polarisations. The film is free-standing and has that mean ε, and the sunlight is AM1.5G. The sphere is far smaller than the wavelength, and a value for a range is a mean over photon energy.", "These are the figures of the magnetic order that is given, and can change much with that order. The plasma energy and colour can be far off if the moments are false.", "The lowest plasmon is taken as the first energy at which ε₁ rises through zero with an ε₂ under 2, or under 5 if that zero is sharp. The strongest peak of energy loss can lie far higher. Over 8 eV ε₁ often grazes zero, so the plasmon can be many eV wide, and another zero could have counted. Its energy hasn't been tested against measurement.", "The remaining notes are on the crystal's structure and ground state.", "r²SCAN+U can choose the wrong magnetic order, or give one to a crystal that really has none."], "caution": "The crystal's structure or ground state is in some doubt; see the notes after the results.", "values": {"unscreened_plasma_energy_of_free_electrons_eV": 1.79, "least_unscreened_plasma_energy_over_polarisations_eV": 1.3, "polarisation_of_plasmon_and_onset": "along c", "lowest_plasmon_eV": 11.64, "interband_onset_eV": null, "reflectance_percent": {"450 nm": 28, "550 nm": 25, "633 nm": 22, "650 nm": 23}, "permittivity_at_633_nm": {"ε1": 6.8, "ε2": 2.8}, "interband_ε2": {"0.5 eV": 0.35, "0.75 eV": 3.5, "1 eV": 3.2, "1.25 eV": 1.8, "1.5 eV": 1.9, "2 eV": 2.8, "3 eV": 6.9, "5 eV": 3.9}, "colour_CIELAB": {"L*": 56, "a*": -1, "b*": -5, "C*": 5}, "sunlight_absorbed_by_an_opaque_piece_percent": 77, "daylight_through_a_10_nm_film_percent": 65, "width_of_hyperbolic_range_eV": 0.13, "absorption_of_a_small_sphere_in_water_um2_per_um3": {"400 to 700 nm": 9.9, "700 to 1350 nm": 4.8}, "mean_interband_ε2_from_800_to_2500_nm": 2.4}, "structure": {"cell": {"a": 5.4, "c": 3.788}, "sites": [["Sr", "2e", 0, 0.5, 0.5], ["Mn", "1a", 0, 0, 0], ["Cr", "1c", 0.5, 0.5, 0], ["O", "1b", 0, 0, 0.5], ["O", "1d", 0.5, 0.5, 0.5], ["O", "4j", 0.248, 0.248, 0]], "relaxed_in": "r²SCAN+U (U = 1.7 eV on Mn and 1 eV on Cr)", "starting_structure": "a calculated one from the Materials Project"}, "ground_state": {"method": "r²SCAN+U", "program": "dft", "energy_above_hull_meV_per_atom": 39, "magnetic_order": "ferrimagnetic"}, "notes_on_the_results": {"notes": ["The free electrons' plasma energy is 1.79 eV (1.3 across c and 2.5 along c). The plasmon is given for light polarised along c, where the crystal conducts best. That polarisation's ε₁ first rises through zero at 0.72 eV, but with an ε₂ of 5.4 that is too damped to count as a plasmon. The lowest zero that is sharp, or has little loss, is the plasmon at 11.64 eV. By axis, the lowest plasmons are: 0.46 eV across c and none under 8 eV (a zero at 0.72 eV is too damped) along c.", "Up to 8 eV, the mean ε₂ of the transitions between bands has local peaks of 4.8 at 0.9 eV, 7.2 at 2.9 eV and 7.1 at 4.6 eV. For light polarised along c, the ε₂ of the transitions between bands is already over 1 at 0.3 eV, the lowest energy that is looked at, so no onset is given. But it falls under 1 higher up. Counting only energies below 5 eV, it stays there longest from 0.37 eV, and that stretch ends at 0.62 eV. A clear window, in which it stays under 1 just above the plasmon, is looked for only where the plasmon lies under 5 eV.", "At 633 nm, depending on the polarisation, it reflects 25% across c and 16% along c, a contrast of 9 points.", "Between 0.5 and 5 eV, a small sphere of it in water absorbs with its most prominent peak at 4.87 eV, where its cross-section for each volume is 64 μm² per μm³ and ε is −0.09 + 4.1i for the polarisation that absorbs most. The sphere's plasmon needs ε₁ near −3.5 and a small ε₂.", "From 0.51 eV to 0.64 eV the crystal is hyperbolic: ε₁ is negative for one polarisation and positive for another, and in both larger in size than ε₂. The loss matters least at 0.56 eV, where ε is 3.3 + 1.2i across c and −10 + 4.0i along c. Its lower end is set by the positive ε₁, and just beyond it ε is 1.5 + 1.6i across c. Its upper end is set by the negative ε₁, and just beyond it ε is −3.3 + 3.7i along c.", "The remaining notes are on the crystal's structure and ground state.", "The Cr ions lie on a symmetry axis and, by a rough count from the net moment, may have their d level partly filled, and no run started from a Jahn–Teller distortion that alternates from ion to ion. So r²SCAN+U could have missed a gap that needs such a distortion, or an order of the orbitals or charges.", "The crystal comes out as a metal with its U, which suits insulators: a U favours moments, and an order of charges or orbitals that would open a gap can be missed."]}, "run_times": {"this_property": ["r²SCAN+U single point with independent-particle optics (10 atoms, 784 k-points, 392-point k-mesh for the optics, 100 bands, k·p interpolation between the k-points, spin-polarised): 2.1 min on 4 vCPUs (AMD EPYC)."]}}